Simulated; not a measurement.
{"formula": "PtSnTe", "space_group": "Pca2_1", "property": "point defect", "of": {"defect": "Pt vacancy"}, "method": {"name": "r²SCAN supercell at one k-point, searched from several starting structures in PBEsol, corrected for its size, and set against HSE06's band edges", "program": "VASP 6.6.1, with our DFT code for the band edges and the permittivity, and pydefect 0.10.1 for the correction", "known_error": "This sort of defect wasn't checked systematically, but donors' levels deeper than 0.1 eV were 0.4 eV from measured ones on average, and anion vacancies' 0.6 eV; formation energies were 0.5 eV off for Schottky and Frenkel pairs, nearly all in halides, and a like calculation of neutral oxygen vacancies was 0.8 eV off; those tests had no host whose gap r²SCAN closes."}, "notes": ["Charges from +2 to −4 were calculated, in a supercell of 48 atoms whose images lie 11.3 Å apart. There, at one mean-value k-point, away from Γ, VASP relaxed 21 defect structures with PBEsol, and then, with r²SCAN, the best at each charge that the defect held. A relaxation stops, often at its first step in the second functional, once it is predicted to gain under 4 meV more in the first or 8 meV in the second, and that gain is counted. One that runs out of steps may have up to 50 meV left. The size correction (after Kumagai and Oba) uses a static permittivity of 29 to 30 by axis, from our DFT code's perturbation theory with r²SCAN. That functional gives this crystal a direct gap of only 0.25 eV, so the permittivity is a rough one, from a coarse k-mesh that avoids the points of high symmetry."], "caution": "Some of these results are doubtful; see the notes after them.", "structure": {"cell": {"a": 6.542, "b": 6.567, "c": 6.528}, "sites": [["Pt", "4a", 0.0043, 0.2452, 0], ["Sn", "4a", 0.1286, 0.1189, 0.37], ["Te", "4a", 0.1247, 0.6287, 0.1229]], "relaxed_in": "r²SCAN", "starting_structure": "a calculated one from the Materials Cloud three-dimensional crystals database, as copied in the data set Massive Atomic Diversity"}, "values": {"host_band_gap_eV": 0.17, "stable_charges": [0], "transition_levels": [], "formation_energy_with_fermi_level_at_valence_band_top_eV": {"0": 1.96, "-1": 2.39, "-2": 2.85}, "formation_energy_with_fermi_level_in_mid_gap_eV": 1.96, "growth_for_these_energies": {"favours_the_defect": "most", "chemical_potentials_from_elements_at_0_K_eV": {"Pt": -1.16}, "in_equilibrium_with": ["solid SnTe (structure by analogy)"]}, "opposite_growth": {"chemical_potentials_from_elements_at_0_K_eV": {"Pt": -0.33}, "in_equilibrium_with": ["solid PtSn from the Materials Project", "solid PtTe₂ from the Materials Project"], "adds_to_formation_energy_eV": 0.83}}, "ground_state": {"method": "r²SCAN", "program": "our DFT code", "energy_above_hull_meV_per_atom": 0, "magnetic_order": "none"}, "notes_on_the_results": {"notes": ["Aligned by the mean electrostatic potential, HSE06's valence-band top lies 0.15 eV below r²SCAN's, and its conduction-band bottom 0.05 eV below r²SCAN's, whose gap is 0.06 eV with the supercell's settings. Spin–orbit coupling is left out, and may narrow that gap by up to a few tenths of an eV. Unless it is said below, a deep level stays put while those edges move, so its depth changes by that edge's shift.", "The defect is neutral at every Fermi level, with no level in the gap. No negative state was found to be stable in the gap (though the crossing (0/−1) lies only 0.27 eV inside the conduction band).", "At a charge of 0, its 3 nearest Sn (at first 2.68 Å away) move by up to 0.2 Å outwards, and its 3 nearest Te (at first 2.73 to 2.76 Å away) move about 0.05 Å inwards.", "With the Fermi level at the valence-band top, the formation energy is 3.49 eV at a charge of −3 and 4.25 eV at −4. By these runs those charges are never stable, and in a larger cell the defect may not keep them.", "At a charge of −2, where it isn't stable, the last carriers may be the band's own, which only so small a cell holds near the defect.", "Another form of this crystal is 4 meV per atom lower, so this one may be unstable to a distortion that this supercell can't hold.", "The remaining notes are on the crystal's structure and ground state.", "Without spin–orbit coupling, a narrow gap in r²SCAN of a compound of Sb, Te, Hg or Tl can be too wide as well as too narrow."]}, "run_times": {"this_property": ["Our DFT code, r²SCAN single point (12 atoms, 36 k-points): 12 s on 4 vCPUs (AMD EPYC).", "Our DFT code, HSE06 single point with band energies, 3 runs (12 atoms, 54 k-points): from 5.0 min (bands at 6 k-points) to 7.9 min (bands at 9 k-points) on 16 vCPUs (Intel Xeon), summing to 20 min.", "Our DFT code, HSE06 single point (12 atoms, 54 k-points): 2.0 min on 16 vCPUs (Intel Xeon).", "Our DFT code, r²SCAN single point with band energies (12 atoms, 5×5×5 k-mesh, bands at 4 k-points): 37 s on 4 vCPUs (Intel Xeon).", "Our DFT code, r²SCAN DFPT permittivity and Born charges with their ground state (12 atoms, 36 k-points): 6.2 min on 16 vCPUs (Intel Xeon).", "Our DFT code, r²SCAN DFPT Γ-point phonons with their ground state (12 atoms, 36 k-points): 28 min on 16 vCPUs (Intel Xeon).", "pydefect, finite-size charge corrections, 23 runs: 2 to 3 s each on 4 vCPUs, summing to 50 s.", "Its runs, timed or not, include those on the perfect crystal, and any on an element, but not those behind its hull of competing phases."]}}